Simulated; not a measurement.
{"formula": "Sr3Al2Sn2", "space_group": "Immm", "property": "vacancy", "of": {"defect": "Al vacancy", "charge": 0}, "method": {"name": "r²SCAN supercell, relaxed in a fixed cell", "program": "dft", "known_error": "In 25 pure metals the vacancy's energy was 0.3 eV from the measured one on average and up to 1.1 eV off; no alloy or metallic compound was checked, and of magnetic compounds only two oxides, whose O vacancies were 0.3 and 0.9 eV too high."}, "notes": ["It is in a supercell of 56 atoms that repeats every 10.0 Å.", "Its cell was run without spin, so no moment was looked for.", "In the compound the chemical potential of Al is at most its element's, and wherever it is lower, the vacancy costs less by as much.", "The values leave out spin–orbit coupling."], "values": {"formation_energy_with_its_atom_put_in_its_element_eV": 1.36, "the_same_with_no_atom_moved_eV": 1.53, "element_as": "fcc Al (space group Fm-3m)", "change_of_net_moment_muB": null}, "structure": {"cell": {"a": 4.492, "b": 4.989, "c": 19.94}, "sites": [["Sr", "2a", 0, 0, 0], ["Sr", "4j", 0.5, 0, 0.1824], ["Al", "4i", 0, 0, 0.4367], ["Sn", "4j", 0.5, 0, 0.3592]], "relaxed_in": "r²SCAN", "starting_structure": "a measured one from the Crystallography Open Database"}, "ground_state": {"method": "r²SCAN", "program": "dft", "energy_above_hull_meV_per_atom": 0, "magnetic_order": "none"}, "notes_on_the_results": {"notes": ["Relaxing moves the nearest atoms: 1 Al by 0.13 Å inwards; 2 Sn by 0.02 Å outwards.", "A learned potential (PET-OMat) gave DFT its first guess, and found no other low minimum by pushing the atoms around this vacancy."]}, "run_times": {"this_property": ["The learned potential PET-OMat, relaxations of a supercell with a vacancy (55 atoms, 1 defect position): 26 s on 16 vCPUs (Intel Xeon).", "r²SCAN relaxation in a fixed cell, 2 runs (12 k-points, 4 steps): 33 s (56 atoms) and 34 s (55 atoms) on 16 vCPUs (AMD EPYC).", "r²SCAN single point, 3 runs: from 25 s (7 atoms, 864 k-points) to 74 s (55 atoms, 108 k-points) on 16 vCPUs (AMD EPYC), summing to 2.1 min.", "r²SCAN single point (7 atoms, 96 k-points): 12 s on 4 vCPUs (AMD EPYC).", "Together these used 59 vCPU-minutes.", "Its runs, timed or not, include those on the perfect crystal, but not any shared ones behind its element's energy."]}}